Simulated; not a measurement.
{"formula": "AgHgPuO5", "space_group": "C2/c", "property": "orbital make-up of the electronic states", "method": {"name": "r²SCAN, with Löwdin's projections of the states", "program": "our DFT code", "known_error": "In our tests on 61 crystals, our DFT code and VASP agreed within 0.05 eV on a centre and 1 point on a share nine times in ten, but another choice of orbitals often changes a share by 10 to 60% of itself, and typically moves a centre by 0.1 eV, or by 0.3 for an early metal's d and 0.7 for a metal's p."}, "notes": ["Our DFT code projects the states on free atoms' orbitals, made orthogonal by Löwdin's method, and our own script averages over energy, so counts and shares are approximate.", "A shell's centre is the mean energy of the middle 80% of its filled states, over all its element's atoms, and its marks are the means around their 10% and 90% points. Its count includes its share of the bonds, so a formally empty shell has one too.", "What a shell has below the lowest energy that is counted, as in the 2s bands of N, O and F, is left out, so its count can be short.", "Energies are from the valence-band top, and states are counted down to −12 eV, or −17 for Hg 5d. A shell may have gaps between its marks, so its centre is a mean and needn't be a level. Weight in a distant band can pull a mark far out, and the centre too.", "In reality the 5f states of Pu are much changed by spin–orbit coupling and by correlation, which are left out, so their figures are only a rough guide.", "The shares of the highest filled and the lowest empty state are means over any states that are degenerate with them. Those within 0.3 eV can differ, since a flatter band nearby can outweigh that state.", "The rest of the states lies in shells that aren't named, such as most elements' outer s, or in no orbital, as between the atoms. Most metals' empty p shells aren't projected on, so their neighbours' counts and shares take in part of that weight.", "The d shell of Pu is wide enough to take in part of the neighbours' states, so its weight in the filled states can be too high.", "These states are calculated without spin–orbit coupling, which would split Hg 5d.", "The remaining notes are on the crystal's structure and ground state.", "A partly filled 5f shell has several states in r²SCAN, and a calculation can end in one that is up to 0.1 eV per atom above the lowest, with another gap and another ranking of the magnetic orders.", "r²SCAN puts the filled 5f levels of plutonium too high and the empty ones too low, so the real gap may be much wider than r²SCAN's, as it was by 1.5 to 2 eV in our tests of three dioxides.", "With spin–orbit coupling a gap in r²SCAN is usually too narrow, so it needn't be nearer the real one than the gap without.", "r²SCAN can choose the wrong magnetic order, or give one to a crystal that really has none."], "caution": "The crystal's structure or ground state is in some doubt; see the notes after the results.", "values": {"filled_shells": {"Ag 4d": {"electrons_per_atom": 9.8, "centre_eV": -1.77, "lower_mark_eV": -3.8, "upper_mark_eV": -0.4}, "Hg 5d": {"electrons_per_atom": 9.7, "centre_eV": -5.79, "lower_mark_eV": -6.8, "upper_mark_eV": -3.7}, "Pu 6d": {"electrons_per_atom": 1.7, "centre_eV": -4.13, "lower_mark_eV": -5.4, "upper_mark_eV": -2.2}, "Pu 5f": {"electrons_per_atom": 4.8, "centre_eV": -2.29, "lower_mark_eV": -4.0, "upper_mark_eV": -0.7}, "O 2p": {"electrons_per_atom": 4.6, "centre_eV": -3.0, "lower_mark_eV": -5.2, "upper_mark_eV": -0.9}}, "shares_within_0.3_eV_of_the_valence_band_top_percent": {"Ag 4d": 42, "O 2p": 40, "Pu 5f": 10, "Hg 5d": 2, "Pu 6d": 1, "the rest": 5}, "shares_within_0.3_eV_of_the_conduction_band_bottom_percent": {"Pu 5f": 82, "O 2p": 12, "Ag 4d": 1, "the rest": 4}, "shares_of_the_highest_filled_state_percent": {"O 2p": 45, "Ag 4d": 43, "Pu 5f": 4, "Hg 5d": 2, "Pu 6d": 1, "the rest": 6}, "shares_of_the_lowest_empty_state_percent": {"Pu 5f": 89, "O 2p": 6, "Ag 4d": 1, "the rest": 4}}, "structure": {"cell": {"a": 7.241, "b": 10.729, "c": 7.386, "beta": 111.59}, "sites": [["Ag", "4e", 0, -0.0039, 0.25], ["Hg", "4e", 0, 0.4357, 0.25], ["Pu", "4c", 0.25, 0.25, 0], ["O", "4e", 0, 0.7099, 0.25], ["O", "8f", 0.0924, 0.1666, 0.0983], ["O", "8f", 0.1928, 0.4276, 0.113]], "relaxed_in": "r²SCAN", "starting_structure": "a calculated one from the Alexandria database"}, "ground_state": {"method": "r²SCAN", "program": "our DFT code", "energy_above_hull_meV_per_atom": 62, "magnetic_order": "antiferromagnetic"}, "notes_on_the_results": {"notes": ["The remaining notes are on the crystal's structure and ground state.", "The ground state's moments on plutonium are the spins alone, without the orbital moments that spin–orbit coupling brings. The real moments on plutonium, and their order, may be quite different, or they may vanish.", "The ground state's band edges weren't searched for again with spin–orbit coupling, so its gap with that may be too wide."]}, "run_times": {"this_property": ["Our DFT code, r²SCAN single point with density of states (32 atoms, 75 k-points, 432-point k-mesh for the density of states, spin-polarised): 4.9 min on 16 vCPUs (Intel Xeon)."]}}